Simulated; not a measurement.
{"formula": "Cr2CoNi", "space_group": "Pmmm", "property": "relaxed structure and formation energy", "method": {"name": "r²SCAN", "program": "dft", "known_error": "On magnetic metals in our tests, it missed measured formation enthalpies by 0.08 eV per atom and volumes by 2% on average. Its competing phases and elements may have used any of our builds. Put on one zero, their energies agreed within 0.13 meV per atom in nine of ten, but about one magnetic run in fifty ended in another state."}, "notes": ["A learned potential took the relaxation's first steps, and DFT finished it. No distortion of lower symmetry was looked for, except any that an order of spins or orbitals brings, so the crystal may be unstable against one.", "The hull is built from a list of measured and predicted phases of these elements, in the same method. Most of those were relaxed by a learned potential and then loosely by DFT, which in a few left the potential's cell as it was.", "In our tests the cohesive energies of 22 transition metals missed by 0.4 eV per atom on average, and a compound carries its elements' errors in proportion.", "The states at the Fermi level are averaged over about 0.1 eV.", "A label such as Cr1 counts that element's sites, in the structure's order.", "The formation energy is relative to antiferromagnetic bcc Cr, ferromagnetic fcc Co (lower in r²SCAN than its usual form) and ferromagnetic fcc Ni.", "Our list of phases has no other structure of this formula, so none was compared.", "r²SCAN puts the magnetic metals Cr, Fe and Co too low in energy beside many of their compounds, so one that has been made can seem unstable, most of all where that element is among its competing phases. In our tests, the formation energies of CoSb, Co₂P, Zr₂Co, HfCo₂, FeGe, FeSi and Cr₃Si lay about 0.1 to 0.2 eV per atom above measured ones, but those of Pt's alloys with Cr or Fe (CrPt₃, FePt, FePt₃ and Fe₃Pt) lay about as far below.", "r²SCAN can give a metal moments that are too large, or that the real one lacks, and can choose the wrong order.", "r²SCAN's large moments on Cr made several metals' volumes over 5% too large in our tests."], "caution": "Some of these results are doubtful; see the notes after them.", "values": {"formation_energy_eV_per_atom": 0.123, "energy_above_hull_meV_per_atom": 135, "cohesive_energy_eV_per_atom": 3.97, "band_gap_eV": 0.0, "states_at_fermi_level_per_eV_per_atom": 0.99, "unenhanced_sommerfeld_coefficient_mJ_per_K2_per_mol_of_atoms": 2.33, "density_g_per_cm3": 7.84, "volume_Å3_per_atom": 11.74, "magnetic_order": "ferrimagnetic", "kind_of_order_is_decided_in_this_method": false, "net_moment_μB_per_formula_unit": 1.22, "dimensions_of_bonding": 3, "is_polar": false, "nearest_neighbours_Å": {"Cr–Co": 2.53, "Cr–Ni": 2.53}, "neighbours": {"Cr1": "4 Ni at 2.53 Å, 4 Co at 2.56 Å and 4 Cr at 2.56 Å [cuboctahedron]", "Cr2": "4 Co at 2.53 Å, 4 Ni at 2.56 Å and 4 Cr at 2.56 Å [cuboctahedron]", "Co": "8 Cr (4 at 2.53 and 4 at 2.56 Å) and 4 Ni at 2.56 Å [cuboctahedron]", "Ni": "8 Cr (4 at 2.53 and 4 at 2.56 Å) and 4 Co at 2.56 Å [cuboctahedron]"}, "shortest_distances_of_other_pairs_Å": {"Co–Co": 3.58, "Ni–Ni": 3.58}, "lowest_mixture_of_other_formulas": [{"formula": "CoNi", "space_group": "Pmma", "share_of_atoms": 0.5, "formation_energy_eV_per_atom": -0.024, "structure_is_from": "our own calculations"}, {"formula": "Cr", "share_of_atoms": 0.5}], "energy_above_that_mixture_meV_per_atom": 135}, "structure": {"cell": {"a": 3.582, "b": 3.584, "c": 3.658}, "sites": [["Cr", "1a", 0, 0, 0], ["Cr", "1g", 0, 0.5, 0.5], ["Co", "1d", 0.5, 0, 0.5], ["Ni", "1f", 0.5, 0.5, 0]], "relaxed_in": "r²SCAN", "before_relaxation": {"source": "a calculated one from the Alexandria database", "space_group": "Pmm2", "cell": {"a": 2.471, "b": 4.022, "c": 4.416}, "sites": [["Cr", "1a", 0, 0, 0], ["Cr", "1b", 0, 0.5, 0.3331], ["Co", "1c", 0.5, 0, 0.5016], ["Ni", "1d", 0.5, 0.5, 0.8308]]}}, "notes_on_the_results": {"notes": ["The crystal's relaxation moved far from the starting structure.", "The crystal's structure is within 0.1 Å of space group P4/mmm.", "The crystal's relaxation began in space group Pmm2 with 4 atoms in the primitive cell, and ended within 0.03 Å of the higher symmetry of space group Pmmm.", "The magnetic order is undecided, since the lowest states are too close to rank with confidence."]}, "run_times": {"relaxation_and_ground_state": ["The learned potential PET-OMat, first guess at the structure, which DFT may not use (4 atoms): 11 s on 4 vCPUs (AMD EPYC).", "r²SCAN single point, 3 runs (4 atoms, spin-polarised): from 1.8 min (224 k-points) to 6.6 min (1,008 k-points, light settings) on 4 vCPUs (Intel Xeon), summing to 15 min.", "r²SCAN relaxation, 11 runs (spin-polarised): from 11 s (4 atoms, 768 k-points, 6 steps) to 2.3 min (8 atoms, 432 k-points, 17 steps) on 16 vCPUs (Intel Xeon), summing to 9.8 min.", "r²SCAN relaxation, 2 runs (4 atoms): 28 s (784 k-points, 7 steps) and 29 s (896 k-points, 6 steps) on 4 vCPUs (Intel Xeon).", "r²SCAN single point, 17 runs (light settings): from 11 s (4 atoms, 896 k-points) to 64 s (8 atoms, 448 k-points, spin-polarised) on 4 vCPUs (Intel Xeon), summing to 8.8 min.", "r²SCAN single point, 5 runs (8 atoms, spin-polarised, light settings): from 16 s to 31 s (both of those: 448 k-points) on 16 vCPUs (Intel Xeon), summing to 1.9 min.", "r²SCAN single point with band energies (4 atoms, 4,394 k-points, bands at 698 k-points, spin-polarised): 22 s on 16 vCPUs (Intel Xeon).", "Together these used 4.9 vCPU-hours."]}}